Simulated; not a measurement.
{"step": "SiH2Cl2* → SiH2Cl* + Cl*", "face": "Ru(0001)", "about": "Part of a network of reactions for the thermal atomic layer deposition of Ru on itself. The slab was cut from the crystal at rev-vdW-DF2's lattice (a = 2.711, c = 4.276 Å), and is 6.4 Å thick, with its lowest 50% of atoms held. In rev-vdW-DF2's tests of this slab with Cl, CO and an adatom, a finer k-mesh than the energies' moved an energy of adsorption by up to 0.01 eV (0.5%), a wider cell (where the site was the same) by 0.01 eV (0.6%), and more held layers by 0.07 eV (3.3%), where the percentages are of those energies' mean size.", "method": "Plane-wave PAW DFT in our DFT code. rev-vdW-DF2 made the structures and vibrations, from starts that learned potentials proposed, and r²SCAN+rVV10, optB88-vdW and RPBE are single points on those structures. optB88-vdW is close kin to rev-vdW-DF2, so their agreement shows little, and RPBE has no dispersion, so it binds large fragments too weakly. A star marks what is adsorbed. Each fragment is alone in its cell on a clean face, where a film that grows is crowded and rough. Energies are electronic, with no zero-point energy unless they say so. The slab is Ru64, with its lowest 32 atoms held, in a cell of 1.02 nm² by 25 Å, with a dipole correction. Its k-mesh is 2×2 shifted for structures and 3×3 shifted for energies, which are extrapolated from a Gaussian smearing of 0.2 eV. Each energy had a search for lower electronic states. rev-vdW-DF2's also tested for a magnet, and the other methods have spin only where it found one. Wavenumbers are with the slab held still, so by the reduced mass the stretch of a bond to one of its atoms is too low, by up to about half where that atom is much the lighter. Reactants and products are each at their lowest found, and apart, from runs that aren't among those timed here. For a metal complex that any cycle doses, a whole silane, H2, O2, O3 and N2O, that is only among the forms in which it lands from the gas. Free molecules and solids were relaxed in rev-vdW-DF2 too, in cells and meshes of their own, and each method has one cutoff for them and the slab. Atoms count as bonded within 1.22 times the sum of their covalent radii plus 0.1 Å, and hollows of different stacking aren't told apart.", "search": "The learned potential PET-MAD began 18 scans and 40 guesses with the bonds half made, and refined the lowest. DFT tried 1 of the lowest paths, and a lower one may exist. Moves between sites and conformers are taken to be faster than the step. One calculator jumped between all these structures, which is the likely cause of any warning on its trajectory's energy.", "known_errors": ["Against 15 barriers of small molecules on Ru, Rh, Ir and NiAl, derived from measurements (three are those of functionals that match molecular beams, one of them RPBE), the mean absolute error was 0.41 eV (46% of the mean size) in rev-vdW-DF2, 0.50 (55%) in r²SCAN+rVV10, 0.35 (39%) in optB88-vdW and 0.16 (18%) in RPBE. On average rev-vdW-DF2 put the 7 from the gas 0.56 eV (77%) too low, the 5 splittings on the surface 0.29 eV (31%) too low and the 3 recombinations 0.28 eV (22%) too high. In rev-vdW-DF2, 29 differences between them of over 0.2 eV (0.87 on average) were 58% off, and 86% had the right sign. So rev-vdW-DF2 missed our pass mark (0.2 eV and 25%, with differences under 50% off and 85% right in sign). RPBE met it. Trends between faces are barely tested. No measured case had a halogen, a precursor or a large ligand, or was on Mo or a silicide.", "A random 162 steps were searched again on PET-MAD alone, about three times as hard and from another seed. In rev-vdW-DF2 its top was over 0.1 eV lower (about 14% of a typical barrier) in 24, and that much higher in 11. Only 10 of the lower ones were converged saddles that lead to the products, and those were at most 0.5 eV lower.", "As a test of the program alone, VASP made r²SCAN+rVV10 single points on the same structures for 1099 steps of smaller fragments without spin. Its barriers differed from our DFT code's by a mean 0.004 eV (0.6% of their mean size), and by at most 0.03."], "outcome": "In DFT a rough band between a minimum of the reactants and one of the products showed no saddle above both, so the top is the highest minimum on it.", "top_above_the_free_molecule_eV": {"rev-vdW-DF2": -0.37, "r²SCAN+rVV10": -0.52, "optB88-vdW": -0.44, "RPBE": 0.4, "range": "0.92 eV, 213% of their mean size (0.15 eV without RPBE)", "signs": "differ, but only by RPBE's"}, "rates": {"about": "By transition-state theory, at kT/h over the highest in free energy of the top and the two sides, with no tunnelling, diffusion or count of equivalent paths. Where two fragments meet, a constant is per site, and is to be multiplied by both coverages. The adsorbate's atoms vibrate harmonically on a rigid slab, with imaginary modes and those under 50 cm⁻¹ raised to that, which understates the entropy of what is loosely bound.", "°C": [200, 300, 400], "backward": {"rev-vdW-DF2_zero_point_change_to_the_top_eV": 0.1, "rev-vdW-DF2_prefactor_over_the_top_at_300_°C_per_s": "3.2e+14", "log10_rate_constant_per_s": {"rev-vdW-DF2": [-19.7, -13.7, -9.5], "r²SCAN+rVV10": [-23.6, -16.9, -12.2], "optB88-vdW": [-16.3, -10.8, -7.0], "RPBE": [-15.5, -10.2, -6.5], "range": [8.1, 6.7, 5.7], "range_without_RPBE": [7.3, 6.1, 5.2]}}}, "in_rev-vdW-DF2": {"apart": {"Cl*": "Cl to 3 Ru", "SiH2Cl*": "Si to 3 Ru; H to 1 Ru (×2)"}, "along_the_path": {"before": {"eV_against_the_top_on_the_structures_mesh": 0.0, "parting_Si2–Cl5_Å": 2.05, "bonded": "Cl to 1 Ru"}, "top": {"eV_against_the_top_on_the_structures_mesh": 0.0, "parting_Si2–Cl5_Å": 2.05, "bonded": "Cl to 1 Ru"}, "after": {"eV_against_the_top_on_the_structures_mesh": -2.57, "parting_Si2–Cl5_Å": 3.19, "bonded": "Cl to 1 Ru; Si to 3 Ru; H to 1 Ru; Cl to 3 Ru"}}, "at_the_top": {"bonds_to_the_slab_Å": {"Cl1–Ru(s)": [2.68]}, "own_bonds_Å": {"Cl1–Si2": 2.1, "Si2–H3": 1.48, "Si2–H4": 1.48, "Si2–Cl5": 2.05}, "bader_charge_e": -0.01, "bader_charges_e": {"Cl1": -0.73, "Si2": 2.72, "H3": -0.62, "H4": -0.62, "Cl5": -0.75}, "work_function_eV": {"clean": 5.3, "with_it": 4.31}, "d_band_centre_of_the_bonded_atoms_when_clean_eV": -1.46, "largest_move_of_a_slab_atom_Å": 0.04, "wavenumbers_cm-1": "47i 20i 35 37 43 81 182 453 535 556 662 798 915 2199 2222", "structure_Å": "Cl1 0.00 0.00 2.68; Si2 0.02 -1.51 4.14; H3 -1.18 -1.31 4.98; H4 1.30 -1.39 4.88; Cl5 -0.07 -3.35 3.25; Ru(s) 0.02 -0.45 0.04"}}, "notes": ["SiH2Cl2* has no energy, as it relaxed to SiCl2* + 2 H*."], "doubts": ["Some of these results are doubtful; see the notes after them."], "notes_on_the_results": {"doubts": ["On PET-MAD the molecule broke as it landed in 86 of 112 tries, so it probably also has a faster way to split than this one."]}, "run_times": ["a search for a fragment's poses with the learned potential PET-MAD (69 atoms): 374 s on 16 vCPUs (AMD EPYC).", "a search for a step's saddles with the learned potential PET-MAD (69 atoms): 967 s on 16 vCPUs (AMD EPYC).", "rev-vdW-DF2 search for a saddle and its ends in our DFT code, with the learned potential PET-MAD choosing the steps (69 atoms): 1,307 s on 16 vCPUs (Intel Xeon).", "rev-vdW-DF2 relaxation of a slab in our DFT code (64 atoms): 29 s on 16 vCPUs (AMD EPYC).", "rev-vdW-DF2 single point on a slab in our DFT code, with a search for lower electronic states, 3 runs (64 to 69 atoms): 18 to 319 s each on 16 vCPUs (AMD EPYC).", "r²SCAN+rVV10 single point on a slab in our DFT code, with a search for lower electronic states, 2 runs (64 to 69 atoms): 115 to 141 s each on 16 vCPUs (AMD EPYC).", "optB88-vdW single point on a slab in our DFT code, with a search for lower electronic states, 2 runs (64 to 69 atoms): 35 to 59 s each on 16 vCPUs (AMD EPYC).", "RPBE single point on a slab in our DFT code, with a search for lower electronic states, 2 runs (64 to 69 atoms): 31 to 74 s each on 16 vCPUs (AMD EPYC, Intel Xeon).", "rev-vdW-DF2 force constants of an adsorbate by finite differences in our DFT code (69 atoms): 407 s on 16 vCPUs (AMD EPYC)."]}